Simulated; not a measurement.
{"formula": "EuBr3·6H2O", "space_group": "P2/c", "property": "Mössbauer parameters", "of": {"nucleus": "151Eu"}, "method": {"name": "r²SCAN+rVV10", "program": "dft", "known_error": "In our tests its isomer shifts missed 26 measured ones by 1.3 mm/s on average, of a range of 14."}, "notes": ["The parameters are for atoms at rest. Velocities are for the γ ray of 21.54 keV. The coupling is eQVzz, for the ground level's tabulated quadrupole moment Q of +903 mb (Stone, IAEA, INDC(NDS)-0833, 2021).", "The isomer shift is against EuF₃, from the density at the nucleus by a straight line that is fitted to the measured shifts of 26 sites. It spreads the shifts of Eu(II) about half as widely again as they are measured. For Eu(III) it has held only in oxides and a fluoride. Beside Cl and Br, r²SCAN left that ion partly divalent, and its shift 4 mm/s too low. We haven't compared this nucleus's calculated couplings with measured ones.", "Spin–orbit coupling is left out, which can move the gradients at and beside Eu. In our tests it moved some heavy elements' by next to nothing, and Bi's in Bi₂Se₃ by over half.", "The gradients are those of the magnetic state, whose order, uneven filling of the orbitals or slight distortion can give a site a gradient or an asymmetry that the structure's symmetry forbids.", "The remaining notes are on the crystal's structure and ground state.", "r²SCAN puts Eu's filled 4f levels too high, which narrows the gap of a compound of divalent Eu or closes it, and its volume can be 5% too small. It also binds trivalent Eu too weakly, by about 0.6 eV for each Eu atom beyond its usual error, in our test against measurement.", "Beside the open 4f shell of trivalent Ce, Eu or Yb, the gap in r²SCAN+rVV10 usually opens at the 4f levels, and was 4 to 8 times too narrow in our tests on five oxides.", "r²SCAN+rVV10 can choose the wrong magnetic order, or give one to a crystal that really has none."], "caution": "The crystal's structure or ground state is in some doubt; see the notes after the results.", "values": {"sites": {"Eu": {"isomer_shift_mm_per_s": 0.7, "quadrupole_coupling_mm_per_s": null}}}, "structure": {"cell": {"a": 8.026, "b": 6.736, "c": 12.452, "beta": 127.16}, "sites": [["Eu", "2e", 0, 0.169, 0.25], ["O", "4g", 0.0524, 0.4251, 0.1404], ["O", "4g", 0.2739, 0.0715, 0.2306], ["O", "4g", 0.3285, 0.3148, 0.434], ["H", "4g", 0.0322, 0.4536, 0.8908], ["H", "4g", 0.1935, 0.4707, 0.1778], ["H", "4g", 0.2532, 0.1018, 0.1463], ["H", "4g", 0.3319, 0.0622, 0.7535], ["H", "4g", 0.3667, 0.3408, 0.5235], ["H", "4g", 0.4563, 0.2642, 0.4509], ["Br", "2f", 0.5, 0.6355, 0.25], ["Br", "4g", 0.2002, 0.1595, 0.9469]], "relaxed_in": "r²SCAN+rVV10", "starting_structure": "a measured one from the Crystallography Open Database"}, "ground_state": {"method": "r²SCAN+rVV10", "program": "dft", "energy_above_hull_meV_per_atom": 0, "magnetic_order": "ferromagnetic", "kind_of_order_is_decided_in_this_method": false}, "notes_on_the_results": {"notes": ["At Eu the calculation gives a quadrupole coupling eQVzz of −14.54 mm/s, from Vzz = −11.6 at 66° to its shortest bond (to O) and η = 0.57, with Vzz in 10²¹ V/m².", "No quadrupole coupling is given as a value, since the f shell isn't half full, and this calculation can't be relied on for which of its orbitals are filled.", "No hyperfine field is given, since in our tests at Eu and Gd its contact part was 3 to 8 times the whole measured field.", "The remaining notes are on the crystal's structure and ground state.", "Its Eu has a moment of about 6 μB, which marks it as trivalent, or nearly so. The real trivalent ion has no moment in its ground state, since its orbital moment, which is left out here, cancels its spin. r²SCAN+rVV10 also puts its one empty majority-spin 4f level at or just above the Fermi level, which closes any real gap or makes it far too narrow.", "The magnetic order is undecided, since the lowest states are too close to rank with confidence."]}, "run_times": {"this_property": ["r²SCAN+rVV10 single point with electric field gradients (44 atoms, 72 k-points, spin-polarised): 1.7 min on 16 vCPUs (Intel Xeon)."]}}